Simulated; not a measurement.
{"formula": "La3MoO7", "space_group": "P2_12_12_1", "property": "pair of antisites", "of": {"defect": "La and Mo on each other's sites", "charge": 0}, "method": {"name": "r²SCAN+U (U = 2.7 eV on Mo) supercell, relaxed in a fixed cell", "program": "dft", "known_error": "It wasn't checked against measurement; in our tests larger cells changed it by up to 0.52 eV, and may change it by more where the two atoms aren't neighbours or leave their sites."}, "notes": ["Two nearby atoms of unlike elements, from among La and Mo, were exchanged in an antiferromagnetic supercell of 88 atoms that repeats every 10.9 Å, and all atoms were relaxed in the fixed cell.", "Only the neutral defect was calculated, though in a crystal with a gap a charged one may cost less.", "An element's sites are numbered in the order in which the structure lists them.", "The remaining notes are on the crystal's structure and ground state.", "The gap in r²SCAN+U may be too narrow, but a U on Mo or W can also open a gap in a crystal that is really a metal.", "r²SCAN+U can choose the wrong magnetic order, or give one to a crystal that really has none.", "A U can give moments to a compound with one d electron that really has none, as it does the metal SrVO₃, and VO₂, whose ions really pair."], "caution": "Some of these results are doubtful; see the notes after them.", "values": {"energy_to_exchange_two_nearby_atoms_eV": 2.47}, "structure": {"cell": {"a": 7.653, "b": 7.739, "c": 11.097}, "sites": [["La", "4a", 0.0293, 0.0093, 0.2462], ["La", "4a", 0.1918, 0.2537, 0.5198], ["La", "4a", 0.2014, 0.2446, 0.9655], ["Mo", "4a", 0.0028, 0.499, 0.7499], ["O", "4a", 0.0103, 0.7618, 0.3813], ["O", "4a", 0.0392, 0.7479, 0.118], ["O", "4a", 0.0757, 0.2555, 0.742], ["O", "4a", 0.1277, 0.5532, 0.6112], ["O", "4a", 0.1747, 0.9652, 0.6291], ["O", "4a", 0.1927, 0.5313, 0.8692], ["O", "4a", 0.2113, 0.9625, 0.8709]], "relaxed_in": "r²SCAN+U (U = 2.7 eV on Mo)", "starting_structure": "a calculated one from the Materials Project"}, "ground_state": {"method": "r²SCAN+U", "program": "dft", "energy_above_hull_meV_per_atom": 0, "magnetic_order": "antiferromagnetic"}, "notes_on_the_results": {"notes": ["The cheapest pair is La2–Mo (3.50 Å), whose exchange takes 2.47 eV.", "The mean distance to the atoms that were nearest to each site goes from 2.46 to 2.31 Å with Mo on La2's site (6 O, which end at 2.07 to 3.23 Å) and from 1.96 to 2.37 Å with La on Mo's site (5 O). Those atoms are each site's nearest before the swap, and needn't be so afterwards. The distances that shorten by 0.4 Å or more, to under 3.6 Å, are 1 Mo–O from 2.52 to 2.07 Å, 1 La–O from 3.49 to 2.61 Å, 1 Mo–O from 2.58 to 2.17 Å, 1 La–O from 3.49 to 2.90 Å, 1 La–O from 3.65 to 2.91 Å, 1 La–O from 3.69 to 3.28 Å and 3 more, which may include new bonds. In all, 1 Mo and 1 O move by 0.6 to 0.9 Å.", "The exchanged atoms' moments: Mo +1.6 μB, against −0.5 on its own site. Each is counted in a sphere whose size follows the atom's shortest bond, so part of a change can come from that. It has a net moment of 2.00 μB. The crystal's gap in r²SCAN+U is 1.66 eV, and the swap leaves no level deep in it, and no free electrons or holes. Its empty levels lie down to about 0.2 eV under the conduction band, and its filled levels lie up to about 0.1 eV above the valence band.", "With a U, electrons can settle in several states. Those beside the swap weren't fully searched, and no start moved an electron between atoms, so a lower state may have been missed.", "A learned potential (PET-OMat) gave DFT its first guesses. It also pushed the atoms around this pair to look for other minima, and the lowest that it reached in that way led DFT to the same energy as another starting structure. Also relaxed: La3–Mo (3.45 Å), 0.10 eV higher; La3–Mo (3.43 Å), 0.14 eV higher; La2–Mo (3.56 Å), 0.17 eV higher. Further pairs were relaxed only with that potential, which puts La1–Mo (3.62 Å) higher, though it can misrank them, but can't rule out La1–Mo (4.03 Å)."]}, "run_times": {"this_property": ["The learned potential PET-OMat, relaxations of a supercell with an antisite pair (88 atoms, 6 defect positions): 2.0 min on 16 vCPUs (AMD EPYC).", "r²SCAN+U relaxation in a fixed cell, 11 runs (88 atoms, 4 k-points, spin-polarised): from 1.9 min (9 steps) to 7.1 min (17 steps) on 16 vCPUs (AMD EPYC), summing to 34 min.", "r²SCAN+U single point, 12 runs (spin-polarised): from 17 s (44 atoms, 8 k-points) to 2.7 min (88 atoms, 16 k-points) on 16 vCPUs (AMD EPYC), summing to 17 min.", "Together these used 14 vCPU-hours.", "Its runs, timed or not, include those on the perfect crystal."]}}